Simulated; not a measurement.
{"formula": "AuSb2", "space_group": "Pa-3", "property": "electron–phonon coupling and superconductivity", "method": {"name": "Harmonic phonons and their coupling to the electrons by linear response in r²SCAN, without spin–orbit coupling, and then the isotropic Eliashberg equations, with an assumed μ* of 0.13, the conventional value (arXiv:cond-mat/9604124), which we take at the phonons' root mean square energy", "program": "dft", "known_error": "In our tests on 39 superconductors it gave 0.3 to 5.5 times the measured transition temperature, and typically 1.3 times, on 20 its λ was typically 1.5 times the value inferred from experiment, and a few metals that hardly superconduct, or don't, got transitions of up to 12 K."}, "notes": ["The mesh of phonons stands for a supercell 12 Å wide. The electrons' smearing of 0.4 eV, with which the phonons were calculated, can hide a weak charge-density wave. For the sums over the Fermi surface, the phonons and their coupling were interpolated onto a much denser mesh.", "Spin–orbit coupling is left out, which may matter with Au.", "A transition temperature of zero means that none was found down to 0.1 K.", "Our own script gets the gap at 0 K, which is Δ and not 2Δ, from the isotropic transition by Mitrović's fit, the coherence length from that gap, and the penetration depth from λ and the plasma energy, as means over directions for a crystal without defects."], "caution": "Some of these results are doubtful; see the notes after them.", "structure": {"cell": {"a": 6.734}, "sites": [["Au", "4a", 0, 0, 0], ["Sb", "8c", 0.3764, 0.3764, 0.3764]], "relaxed_in": "r²SCAN", "starting_structure": "a measured one from the Crystallography Open Database"}, "values": {"electron_phonon_coupling_lambda": 0.39, "lambda_by_the_element_that_moves": {"Au": 0.16, "Sb": 0.23}, "three_lowest_branches_share_of_lambda_percent": 23, "most_strongly_coupled_share_of_the_zone_that_gives_half_of_lambda_percent": 46, "superconducting_temperature_K": 0.12, "superconducting_temperature_at_other_mu_star_K": {"0.10": 0.31, "0.16": 0}, "superconducting_temperature_anisotropic_K": 0.17, "superconducting_temperature_by_mcmillans_formula_K": 0.15, "superconducting_temperature_by_allen_and_dynes_formula_K": 0.15, "superconducting_gap_meV": 0.019, "london_penetration_depth_nm": 48, "coherence_length_nm": 6300, "sommerfeld_coefficient_with_phonon_enhancement_mJ_per_K2_per_mol_of_formula_units": 3.7, "states_of_both_spins_at_fermi_level_per_eV_per_atom": 0.38, "plasma_energy_eV": 4.9, "root_mean_square_fermi_speed_1e6_m_per_s": 0.79, "coupling_weighted_logarithmic_mean_phonon_energy_meV": 8.4, "coupling_weighted_root_mean_square_phonon_energy_meV": 11, "lambda_times_mean_square_phonon_energy_meV2": 46, "phonon_energy_below_which_half_of_lambda_lies_meV": 7.4, "highest_phonon_energy_meV": 20}, "measured": ["The measured superconducting critical temperature is 0.58 K (quoted by Khan and Raub, Gold Bulletin, 1975)."], "ground_state": {"method": "r²SCAN", "program": "dft", "energy_above_hull_meV_per_atom": 0, "magnetic_order": "none"}, "notes_on_the_results": {"notes": ["The anisotropic transition temperature is from equations that let the gap vary over the Fermi surface, and follow the density of states away from the Fermi level. At a quarter of that temperature, the middle 90% of the states at the Fermi level have gaps of 0.015 to 0.034 meV, a spread of 80% of their mean. With a transition under 1 K, that spread is unsure, and isn't among the values.", "With an eighth of the points on the mesh for the Fermi surface, λ comes out 1% lower, and the transition within 0.1 K. The full mesh's density of states is within 3% of the converged one. The phonons' own mesh wasn't refined. At q = (0.5, 0, 0) and q = (0.5, 0.5, 0.5) in the reciprocal axes of the cell that is given, where a distortion would double the primitive cell, the phonons are merely interpolated, so an instability there could be missed."]}, "run_times": {"this_property": ["r²SCAN single point, 2 runs (12 atoms): 6 s (32 k-points) and 17 s (432 k-points) on 4 vCPUs.", "r²SCAN relaxation (12 atoms, 128 k-points, 2 steps): 6 s on 16 vCPUs (AMD EPYC).", "r²SCAN DFPT electron–phonon coupling with its ground state, Boltzmann resistivity and Eliashberg equations (12 atoms, 108 k-points, 4-point q-mesh, 2,048-point fine k- and q-mesh): 45 min on 60 vCPUs (Intel Xeon).", "Together these used 45 vCPU-hours."]}}